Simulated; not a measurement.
{"fragment": "SiH2Cl2", "formula": "SiH2Cl2", "covered_by": "F*, 28 in the cell, or 17.7 a nm²", "face": "MnP-type RhSi(011)", "about": "Part of a network of reactions for the thermal atomic layer deposition of RhSi on itself. The slab was cut from the crystal at rev-vdW-DF2's lattice (a = 5.570, b = 3.107, c = 6.393 Å), and is 7.0 Å thick, with its lowest 50% of atoms held and Si outermost. In rev-vdW-DF2 it had the lowest surface energy of 38 endings of 9 low-index faces that aren't polar, each in its smallest cell, at chemical potentials midway between those of the film's equilibria with its two neighbouring solids. In rev-vdW-DF2's tests of this slab with Cl, CO and an adatom, a finer k-mesh than the energies' moved an energy of adsorption by up to 0.02 eV (1.2%), and more held layers by 0.05 eV (3.8%), where the percentages are of those energies' mean size. The film is taken to be this form of the crystal, though it may grow in another, or be amorphous.", "method": "Plane-wave PAW DFT in our DFT code. rev-vdW-DF2 made the structures and vibrations, from starts that learned potentials proposed, and r²SCAN+rVV10, optB88-vdW and RPBE are single points on those structures. optB88-vdW is close kin to rev-vdW-DF2, so their agreement shows little. RPBE has no dispersion, so it binds large fragments too weakly, to the slab and to each other. A star marks what is adsorbed. Energies are electronic, with no zero-point energy unless they say so. PET-MAD ran with D3 dispersion. The slab is Rh48Si48, with its lowest 48 atoms held, in a cell of 1.58 nm² by 27.5 Å, with a dipole correction. Its k-mesh is 2×2 shifted for structures and 2×2 shifted for energies, which are extrapolated from a Gaussian smearing of 0.2 eV. Each energy had a search for lower electronic states. rev-vdW-DF2's also tested for a magnet, and the other methods have spin only where it found one. In a bond or a structure the slab's atoms are marked (s) and the layer's (l), and z is from the slab's highest atom under the layer alone. Atoms count as bonded within 1.22 times the sum of their covalent radii plus 0.1 Å, and hollows of different stacking aren't told apart. Wavenumbers are with the slab held still, so by the reduced mass the stretch of a bond to one of its atoms is too low, by up to about half where that atom is much the lighter. The layer is held still too, so the stretch of a heavy atom's bond to one of its light atoms can be several times too low. The layer's copies are spectators, and whatever the equation names is added to them. Every structure has that same count, which stay whole on the slab but are arranged anew, and its energy is taken against the layer alone, as its own search arranged it, which needn't be the lowest way. What is added can squeeze the spectators into the rest of a small cell, which can cost more than on a wide face at this coverage. Only a metal atom that is added, bare or in a complex, may bond to spectators, and not if one of its ligands is their like. Any other bond to one counts as another species, and so as another step. Whether such a layer would form, or last at a process's temperature, isn't tested here.", "the_layer_alone_in_rev-vdW-DF2": {"copies_by_their_bonds": {"F to 1 Si": 18, "F to 1 Rh and 1 Si": 10}, "it_rebuilds_the_face": "It moves atoms of the slab by up to about 1.6 Å."}, "known_errors": ["Against 9 binding energies of H, O and small molecules on Ru, Rh and Ir, derived from measurements, the mean absolute error was 0.33 eV (29% of the mean size) in rev-vdW-DF2, 0.49 (43%) in r²SCAN+rVV10, 0.33 (29%) in optB88-vdW and 0.29 (25%) in RPBE. In rev-vdW-DF2, all of them were too strong. RPBE's error is mostly that of NH₃ and two alkanes, which it binds too weakly or not at all. In rev-vdW-DF2, 7 differences between them of over 0.2 eV (0.61 on average) were 25% off, and 100% had the right sign. So rev-vdW-DF2 missed our pass mark (0.2 eV and 25%, with differences under 50% off and 85% right in sign). Trends between faces are barely tested. No measured case had a halogen, a precursor or a large ligand, or was on Mo or a compound.", "That check is of clean faces. Among spectators only two values were checked, water's binding among O on Ru and CO's barrier to burning among O on Rh (with 0.44 of a layer, against the measured 0.5), and the mean absolute error was 0.18 eV (20% of the mean size) in rev-vdW-DF2, 0.33 (37%) in r²SCAN+rVV10, 0.18 (21%) in optB88-vdW and 0.27 (30%) in RPBE. These are too few for a pass.", "A lower arrangement may exist. A fragment that is no step's reactant has seldom had such a start.", "Of 161 random states and tops on covered faces, a search twice as long from another seed found one lower by over 0.1 eV for 29 (18%), by 1.12 eV at most, and only a higher one for 25. It found one for 1 of the 2 that had none.", "In 14 random cases with no spin in the narrower cells, VASP's r²SCAN+rVV10 gave the saddles' heights over their two ends within 0.008 eV of this program's on average (1.0% of their mean size), and 0.04 eV at worst."], "search": "The learned potential PET-MAD relaxed 112 starts, and then 64 changes to the lowest. The starts brought the free molecule down onto the layer or into a hole in it, or took its poses from the clean face, so a lower form may lie behind a barrier. Some were set aside, as one of the slab's atoms left its site (72 starts); two spectators came within bonding distance (3 starts); a spectator rose out of contact with the slab (1 start); it bonded to a spectator (1 start). Another learned potential relaxed the lowest again. DFT relaxed 5 of the proposed structures.", "reaction": "SiH2Cl2(g) → SiH2Cl2*", "its_energy_eV": {"covered": {"rev-vdW-DF2": -0.31, "r²SCAN+rVV10": -0.36, "optB88-vdW": -0.46, "RPBE": 0.17, "range": "0.63 eV, 194% of their mean size (0.15 eV without RPBE)", "signs": "differ, but only by RPBE's"}, "clean": {"rev-vdW-DF2": -0.47, "r²SCAN+rVV10": -0.53, "optB88-vdW": -0.54, "RPBE": 0.22}}, "rise_from_the_clean_face_eV": {"rev-vdW-DF2": 0.16, "r²SCAN+rVV10": 0.16, "optB88-vdW": 0.09, "RPBE": -0.06, "range": "0.22 eV, 187% of their mean size (0.07 eV without RPBE)", "signs": "differ, but only by RPBE's"}, "in_rev-vdW-DF2": {"bonded": "it lies clear of the slab", "bonded_on_the_clean_face": "no bond to the slab", "bonds_to_the_slab_Å": "none, and the nearest contact is 3.98 Å", "own_bonds_Å": {"Cl1–Si2": 2.06, "Si2–H3": 1.48, "Si2–H4": 1.48, "Si2–Cl5": 2.06}, "bader_charge_e": 0.04, "bader_charges_e": {"Cl1": -0.73, "Si2": 2.75, "H3": -0.63, "H4": -0.62, "Cl5": -0.73}, "work_function_eV": {"the_layer_alone": 7.11, "with_it": 6.93}, "wavenumbers_cm-1": "19 28 42 45 49 66 179 498 550 578 685 838 924 2207 2233", "to_the_nearest_spectators_Å": ["H4–F(l) 2.88", "H4–F(l) 2.90", "Cl5–F(l) 3.30"], "structure_Å": "Cl1 0.00 0.00 3.20; Si2 1.99 -0.18 3.70; H3 2.10 -0.06 5.17; H4 2.76 0.84 2.97; Cl5 2.68 -2.04 3.15; F(l) 4.01 2.94 1.44; F(l) 3.76 0.64 0.25; F(l) 3.70 -1.72 0.03"}, "doubts": ["Some of these results are doubtful; see the notes after them."], "notes_on_the_results": {"doubts": ["SiH2Cl2*, with the layer, moves an atom of the slab by about 1.82 Å, so it doesn't simply lie on the face as that was cut.", "In rev-vdW-DF2 3 of 5 starts of SiH2Cl2* didn't stay as they were. The lowest of those moved an atom of the surface by 4.7 Å, 2.08 eV below the given state, which may be short-lived.", "In rev-vdW-DF2 2 of 5 starts of SiH2Cl2* on the clean face didn't stay as they were. The lowest of those became SiHCl* + Cl* + H*, 1.36 eV below the given state, which may be short-lived."]}, "run_times": ["a search for a fragment's layers with the learned potential PET-MAD (128 atoms): 7,575 s on 16 vCPUs (AMD EPYC).", "anneals by molecular dynamics, and relaxations with a learned potential, and not DFT (124 atoms): 117 s on one shared H100.", "relaxations with a learned potential, and not DFT, 2 runs (124 to 129 atoms): 4 to 7 s each on one shared H100.", "rev-vdW-DF2 relaxation of a slab in our DFT code, 8 runs (124 to 129 atoms): 152 to 924 s each on 16 vCPUs (AMD EPYC, Intel Xeon).", "rev-vdW-DF2 single point on a slab in our DFT code, with a search for lower electronic states, 6 runs (124 to 129 atoms): 66 to 1,492 s each on 16 vCPUs (AMD EPYC, Intel Xeon).", "a search for a fragment's poses with the learned potential PET-MAD (101 atoms): 708 s on 16 vCPUs (AMD EPYC).", "a search for a fragment's poses among spectators with the learned potential PET-MAD (129 atoms): 1,293 s on 16 vCPUs (AMD EPYC).", "r²SCAN+rVV10 single point on a slab in our DFT code, with a search for lower electronic states, 3 runs (124 to 129 atoms): 223 to 688 s each on 16 vCPUs (AMD EPYC, Intel Xeon).", "optB88-vdW single point on a slab in our DFT code, with a search for lower electronic states, 3 runs (124 to 129 atoms): 48 to 155 s each on 16 vCPUs (AMD EPYC, Intel Xeon).", "RPBE single point on a slab in our DFT code, with a search for lower electronic states, 3 runs (124 to 129 atoms): 39 to 52 s each on 16 vCPUs (AMD EPYC).", "rev-vdW-DF2 force constants of an adsorbate by finite differences in our DFT code (129 atoms): 889 s on 16 vCPUs (AMD EPYC)."]}